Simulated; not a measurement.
{"formula": "Ta3Nb4In", "space_group": "P4/mmm", "property": "Bader charges", "method": {"name": "r²SCAN, with Bader's analysis of the density", "program": "our DFT code", "known_error": "In our tests on over 100 crystals, our DFT code's and VASP's mean charges of an element differed by 0.01 e in the median, and by about 0.3 e at most, in perchlorates, where our DFT code's match a calculation with all the electrons."}, "notes": ["Sites are numbered by element in the order of the structure's list, and are given only where an element's atoms differ by 0.05 e or more.", "A Bader charge is not an oxidation state: in a salt it's usually smaller, and in an alloy it also counts how the atoms share the space.", "Our own script averages the atoms' charges, and gives any maximum of the density on a bond between two like atoms of a non-metal or metalloid to those atoms.", "Electrons between the atoms, as in an electride, count as an atom's unless the density has a maximum there.", "The values leave out spin–orbit coupling."], "structure": {"cell": {"a": 4.705, "c": 6.658}, "sites": [["Ta", "1a", 0, 0, 0], ["Ta", "1b", 0, 0, 0.5], ["Ta", "1c", 0.5, 0.5, 0], ["Nb", "4i", 0, 0.5, 0.239], ["In", "1d", 0.5, 0.5, 0.5]], "relaxed_in": "r²SCAN", "starting_structure": "a calculated one from the Alexandria database"}, "values": {"mean_charges_e": {"Ta": -0.09, "Nb": 0.22, "In": -0.59}, "charges_of_unlike_sites_e": {"Ta1": 0.07, "Ta2": -0.11, "Ta3": -0.23}, "mean_basin_volumes_Å3": {"Ta": 19.1, "Nb": 17.4, "In": 20.4}}, "ground_state": {"method": "r²SCAN", "program": "our DFT code", "energy_above_hull_meV_per_atom": 66, "magnetic_order": "none"}, "run_times": {"this_property": ["Our DFT code, r²SCAN single point with Bader charges (8 atoms, 640 k-points): 45 s on 4 vCPUs (AMD EPYC)."]}}